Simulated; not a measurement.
{"material": "amorphous Si₇₄B₂₆ oxide", "family": "silicate glasses and oxynitrides", "design": {"base": "Si", "second": "B", "second_percent": 26, "third": null, "third_percent": 0, "fourth": null, "fourth_percent": 0, "nitrogen": 0}, "nominal_atomic_percent": {"B": 9.06, "O": 65.16, "Si": 25.78}, "method": "One cell of this glass, which learned potentials quenched from the melt and DFT then relaxed. One cell's values scatter about the glass's. Springs kept the hot anions from pairing. So fast a quench leaves more disorder than a real glass has, and the composition may really crystallise or unmix. VASP then calculated the cells in r²SCAN+rVV10 at one k-point, without spin. A cell counts as relaxed if no force is over 0.15 eV/Å. A learned potential proposes how the ions follow a strain or a field, and directions in which it slides are pinned. That can leave one cell's modulus a fifth too high. The moduli are Voigt's averages, an upper bound. Neighbours are counted within 1.32 times the cation's usual distance to its three nearest anions, and their means are over the cations. The mean bond length averages each kind of bond's median. The formation energy is from the elements' crystals and molecules, whose runs had their own cutoff and k-meshes, with no correction. The electrons' responses are plain r²SCAN's. The spectrum is of independent electrons on a finer mesh, with the empty bands raised by HSE06's shift. Tauc's line is fitted where α is 30,000 to 200,000 per cm, and no gap is given where it ends well below the cells' lowest transitions. The index is at 633 nm, from ε∞ in a finite field, with that spectrum's dispersion.", "check_against_measurements": {"summary": "Against measurements on dense films and bulk glasses of oxides and oxynitrides, this method's mean error, and its root-mean-square error in a change, were: density 1% low and 5% (45 cases); Young's modulus 18% low and 21% (29 cases); index 1% high and 3% (34 cases); dielectric constant κ 3% low and 37% (76 cases); Tauc gap 13% low and 23% (31 cases, and 1 with no value). Over amorphous materials of all sorts, they were 1% high and 2% for 50 bond lengths, and 1% high and 13% for 53 coordination numbers. No formation energy or thermal conductivity was compared.", "properties": {"density": {"bar": "met", "least_change_taken_as_resolved": "12%"}, "Young's modulus": {"bar": "missed, with an error in a change of 21% (23% among films), against a bar of 11% and 64% for predicting no change", "least_change_taken_as_resolved": "26%"}, "refractive index": {"bar": "missed, with an error in a change of 4.1% among films, against a bar of 3.5% and 19% for predicting no change", "least_change_taken_as_resolved": "7%"}, "dielectric constant κ": {"bar": "missed, with an error in a change of 37% (45% among films), against a bar of 15% and 90% for predicting no change", "least_change_taken_as_resolved": "57%"}, "Tauc gap": {"bar": "missed, with an error in a change of 23%, against a bar of 9% and 39% for predicting no change", "least_change_taken_as_resolved": "26%"}, "mean bond length": {"bar": "missed, with an error in a change of 2.7% among films, against a bar of 2% and 22% for predicting no change", "least_change_taken_as_resolved": "4%"}, "mean coordination number": {"bar": "missed, with an error in a change of 13% (15% among films), against a bar of 10% and 69% for predicting no change", "least_change_taken_as_resolved": "17%"}}}, "atoms_in_the_cell": {"B": 10, "O": 67, "Si": 26}, "density_g_per_cm3": 2.164, "youngs_modulus_gpa": 47.502, "mean_coordination": 3.722, "mean_bond_length_angstrom": 1.565, "formation_energy_ev_per_atom": -2.849, "static_dielectric_constant": 3.692, "refractive_index": 1.468, "tauc_gap_ev": 8.227, "bulk_modulus_gpa": 31.834, "shear_modulus_gpa": 18.981, "electronic_dielectric_constant": 2.133, "hse06_gap_between_levels_at_gamma_ev": 7.267, "failures": [], "structure_from_the_learned_potential": {"cubic_cell_side_angstrom": 11.331, "positions_angstrom": {"B": [[8.078, 11.293, 3.769], [0.375, 1.209, 7.479], [10.637, 11.031, 3.384], [0.746, 2.715, 0.856], [9.913, 8.789, 5.396], [6.079, 9.47, 3.813], [5.919, 8.844, 8.256], [10.292, 4.581, 9.507], [7.669, 0.214, 10.443], [0.757, 5.624, 5.145]], "O": [[0.353, 6.273, 6.293], [6.108, 6.173, 5.059], [9.752, 7.915, 4.358], [2.391, 0.573, 10.537], [11.246, 0.062, 4.552], [2.951, 2.397, 5.571], [4.242, 4.491, 1.148], [4.347, 4.503, 5.561], [2.733, 9.765, 2.526], [7.117, 3.032, 9.39], [5.106, 8.035, 8.995], [0.88, 0.058, 6.952], [6.471, 8.202, 3.482], [0.717, 1.542, 8.754], [9.785, 4.543, 6.576], [7.255, 11.234, 9.181], [4.741, 0.443, 9.68], [11.154, 9.174, 5.857], [2.653, 4.155, 7.601], [7.981, 1.263, 4.207], [8.841, 4.494, 1.895], [9.364, 7.126, 7.357], [6.959, 10.508, 3.743], [6.743, 2.915, 2.595], [0.159, 5.901, 3.949], [6.979, 1.144, 11.183], [2.455, 6.316, 0.996], [6.773, 3.971, 0.365], [6.275, 4.245, 7.266], [0.272, 1.782, 11.317], [5.477, 10.079, 7.805], [5.407, 1.686, 4.619], [11.299, 10.754, 10.118], [4.771, 9.688, 4.221], [3.735, 2.95, 3.082], [9.942, 3.391, 8.922], [2.045, 2.954, 1.095], [10.047, 4.826, 10.818], [4.387, 5.411, 9.196], [5.901, 1.518, 7.58], [9.493, 9.51, 8.637], [8.807, 10.962, 10.877], [6.965, 3.718, 4.938], [1.759, 4.711, 5.168], [8.799, 9.245, 6.072], [7.17, 8.392, 7.996], [9.284, 10.855, 3.276], [2.782, 7.313, 9.92], [11.152, 3.489, 1.488], [0.113, 10.708, 2.321], [9.882, 8.647, 11.047], [4.873, 6.812, 0.085], [1.998, 4.827, 10.107], [2.231, 9.995, 5.168], [0.345, 6.755, 10.854], [10.414, 7.18, 1.853], [10.843, 5.561, 8.733], [4.424, 6.642, 2.794], [3.632, 2.823, 9.601], [10.86, 2.043, 6.786], [0.941, 8.838, 0.799], [0.786, 8.384, 3.382], [8.286, 2.448, 7.125], [6.714, 5.668, 2.539], [8.96, 2.604, 0.097], [4.288, 1.876, 0.601], [3.258, 0.533, 3.77]], "Si": [[2.901, 3.961, 6.025], [3.594, 3.055, 1.488], [6.787, 2.347, 4.106], [8.702, 8.598, 7.564], [10.412, 5.911, 7.221], [11.02, 7.84, 0.495], [1.861, 6.302, 10.8], [4.361, 6.913, 9.857], [1.18, 9.47, 2.245], [10.915, 7.304, 3.391], [5.91, 6.684, 3.508], [0.744, 10.486, 5.621], [0.835, 0.785, 10.179], [9.768, 3.843, 0.746], [6.871, 2.823, 7.822], [9.875, 9.982, 10.14], [3.754, 1.44, 10.45], [5.938, 4.691, 5.731], [3.839, 1.906, 4.298], [3.294, 10.279, 3.964], [9.748, 3.096, 7.328], [4.036, 6.091, 1.308], [7.232, 4.299, 1.895], [7.42, 2.694, 10.932], [5.8, 0.178, 8.509], [3.19, 4.296, 9.123]]}}, "structure_relaxed_by_dft": {"cubic_cell_side_angstrom": 11.359, "positions_angstrom": {"B": [[8.092, 11.316, 3.779], [0.378, 1.216, 7.494], [10.665, 11.06, 3.384], [0.743, 2.718, 0.866], [9.947, 8.808, 5.412], [6.093, 9.488, 3.818], [5.933, 8.867, 8.294], [10.335, 4.588, 9.53], [7.69, 0.222, 10.469], [0.77, 5.645, 5.16]], "O": [[0.338, 6.287, 6.305], [6.123, 6.178, 5.06], [9.796, 7.929, 4.374], [2.396, 0.577, 10.56], [11.295, 0.051, 4.546], [2.96, 2.41, 5.584], [4.243, 4.499, 1.155], [4.366, 4.511, 5.586], [2.731, 9.811, 2.525], [7.121, 3.023, 9.412], [5.14, 8.036, 9.034], [0.889, 0.072, 6.954], [6.479, 8.215, 3.488], [0.721, 1.538, 8.774], [9.8, 4.557, 6.601], [7.267, 11.28, 9.203], [4.761, 0.467, 9.71], [11.184, 9.208, 5.868], [2.671, 4.157, 7.624], [7.987, 1.266, 4.204], [8.852, 4.512, 1.879], [9.387, 7.142, 7.394], [6.976, 10.525, 3.766], [6.753, 2.933, 2.602], [0.192, 5.935, 3.953], [6.998, 1.147, 11.221], [2.452, 6.325, 0.995], [6.775, 3.975, 0.362], [6.302, 4.253, 7.284], [0.277, 1.792, 11.337], [5.475, 10.104, 7.855], [5.416, 1.706, 4.628], [11.325, 10.788, 10.144], [4.778, 9.704, 4.209], [3.735, 2.954, 3.091], [9.966, 3.402, 8.942], [2.041, 2.964, 1.108], [10.113, 4.822, 10.85], [4.396, 5.417, 9.226], [5.911, 1.52, 7.59], [9.515, 9.529, 8.668], [8.828, 10.987, 10.894], [6.985, 3.723, 4.956], [1.776, 4.734, 5.2], [8.831, 9.251, 6.094], [7.188, 8.43, 8.012], [9.308, 10.884, 3.308], [2.794, 7.32, 9.943], [11.163, 3.475, 1.505], [0.102, 10.738, 2.307], [9.917, 8.676, 11.079], [4.877, 6.822, 0.094], [1.998, 4.838, 10.128], [2.243, 10.018, 5.175], [0.348, 6.776, 10.874], [10.455, 7.199, 1.854], [10.885, 5.569, 8.749], [4.434, 6.649, 2.798], [3.633, 2.832, 9.637], [10.889, 2.059, 6.809], [0.951, 8.857, 0.796], [0.783, 8.427, 3.38], [8.306, 2.452, 7.149], [6.722, 5.68, 2.538], [8.971, 2.621, 0.089], [4.288, 1.882, 0.611], [3.274, 0.533, 3.79]], "Si": [[2.916, 3.972, 6.044], [3.59, 3.065, 1.497], [6.8, 2.357, 4.111], [8.724, 8.617, 7.59], [10.434, 5.928, 7.242], [11.056, 7.859, 0.491], [1.863, 6.315, 10.823], [4.377, 6.923, 9.888], [1.18, 9.508, 2.237], [10.955, 7.328, 3.394], [5.921, 6.695, 3.512], [0.755, 10.514, 5.631], [0.837, 0.79, 10.203], [9.792, 3.849, 0.747], [6.885, 2.823, 7.84], [9.903, 10.008, 10.168], [3.761, 1.448, 10.484], [5.958, 4.7, 5.748], [3.845, 1.913, 4.31], [3.304, 10.304, 3.967], [9.768, 3.106, 7.348], [4.034, 6.1, 1.312], [7.242, 4.312, 1.889], [7.426, 2.698, 10.957], [5.809, 0.186, 8.532], [3.196, 4.304, 9.151]]}}, "run_times": ["melt and quench on the learned potential PET-MAD-S 1.6 (with VASP's single points, to correct its pressure) (103 atoms): 7,369 s on 4 vCPUs (AMD EPYC).", "r²SCAN+rVV10 relaxation in VASP, 6 runs (98 to 103 atoms): 194 to 592 s each on 16 vCPUs (AMD EPYC, Intel Xeon).", "r²SCAN response to a field in VASP, 4 runs (98 to 103 atoms): 655 to 1,531 s each on 16 vCPUs (AMD EPYC, Intel Xeon).", "r²SCAN response to a field in VASP (again, by damped steps, as the Born charges had missed their sum rule), 2 runs (98 to 103 atoms): 1,503 to 2,003 s each on 16 vCPUs (AMD EPYC, Intel Xeon).", "r²SCAN+rVV10 force constants in VASP, 4 runs (98 to 103 atoms): 421 to 739 s each on 16 vCPUs (AMD EPYC, Intel Xeon).", "r²SCAN+rVV10 elastic constants in VASP, 6 runs (98 to 103 atoms): 562 to 1,104 s each on 16 vCPUs (AMD EPYC, Intel Xeon).", "HSE06 levels in VASP, 4 runs (98 to 103 atoms): 85 to 225 s each on 16 vCPUs (AMD EPYC).", "r²SCAN optical spectrum in VASP, 4 runs (98 to 103 atoms): 430 to 717 s each on 16 vCPUs (AMD EPYC, Intel Xeon).", "melt and quench on the learned potential PET-MAD-S 1.6, 5 runs (98 to 103 atoms): 2,999 to 7,199 s each on 4 vCPUs (AMD EPYC, Intel Xeon)."]}